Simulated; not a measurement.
{"formula": "BaMg12", "space_group": "I4/mmm", "property": "electric field gradients and quadrupole couplings", "method": {"name": "r²SCAN", "program": "dft", "known_error": "In our tests on 74 crystals, 83 quadrupole couplings of various elements lay typically 10% from the measured ones, and within 25% four times in five, though small ones can be far off."}, "notes": ["The gradients are for atoms at rest. Vzz is the tensor's principal value of largest size. A coupling is the size of eQVzz/h, for the isotope's tabulated quadrupole moment Q (Stone, IAEA, INDC(NDS)-0833, 2021). A site's number counts its element's sites in the structure's order."], "caution": "Some of these results are doubtful; see the notes after them.", "values": {"sites": {"Ba": {"Vzz_1e21_V_per_m2": 3.27, "asymmetry": 0.0, "isotope": "137Ba", "quadrupole_coupling_size_MHz": 18.7, "highest_NQR_line_MHz": 9.34}, "Mg1": {"Vzz_1e21_V_per_m2": -0.3, "asymmetry": 0.63, "Vzz_axis": "at 23° to its shortest bond (to Mg)", "isotope": "25Mg", "quadrupole_coupling_size_MHz": 1.42, "highest_NQR_line_MHz": 0.401}, "Mg2": {"Vzz_1e21_V_per_m2": 0.38, "asymmetry": 0.42, "Vzz_axis": "along c", "isotope": "25Mg", "quadrupole_coupling_size_MHz": 1.81, "highest_NQR_line_MHz": 0.526}, "Mg3": {"Vzz_1e21_V_per_m2": -0.6, "asymmetry": 0.49, "Vzz_axis": "at right angles to c", "isotope": "25Mg", "quadrupole_coupling_size_MHz": 2.89, "highest_NQR_line_MHz": 0.831}}}, "structure": {"cell": {"a": 10.571, "c": 5.941}, "sites": [["Ba", "2a", 0, 0, 0], ["Mg", "8f", 0.25, 0.25, 0.25], ["Mg", "8i", 0.3567, 0, 0], ["Mg", "8j", 0.2773, 0.5, 0]], "relaxed_in": "r²SCAN", "starting_structure": "a calculated one from the Open Quantum Materials Database"}, "ground_state": {"method": "r²SCAN", "program": "dft", "energy_above_hull_meV_per_atom": 10, "magnetic_order": "none"}, "notes_on_the_results": {"notes": ["At Mg1, a coarser mesh of k-points changes the gradient by 8%.", "At Mg2, a coarser mesh of k-points changes the gradient by 7%.", "At Ba, a coarser mesh of k-points may change the gradient by up to a quarter, or by 0.04 × 10²¹ V/m² where it is small."]}, "run_times": {"this_property": ["r²SCAN single point with electric field gradients (13 atoms, 648 k-points): 7 s on 16 vCPUs (AMD EPYC).", "r²SCAN single point with electric field gradients (13 atoms, 320 k-points): 17 s on 4 vCPUs (AMD EPYC).", "Together these used 3.0 vCPU-minutes."]}}